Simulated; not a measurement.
{"formula": "ThRh4B4", "space_group": "P4_2/nmc", "property": "plasma frequency and Fermi velocity", "method": {"name": "r²SCAN", "program": "The DFT code and BoltzTraP2 26.3.1", "known_error": "In our tests on 28 metals, its plasma frequencies missed the measured ones by 13% in the median and were mostly too high, most of all in the magnets Fe and FeSn, at 1.7 and 2.6 times the measured."}, "notes": ["BoltzTraP2 interpolated the bands from 4059 irreducible k-points. The sums over the Fermi surface are at 300 K, without spin–orbit coupling. The plasma frequency is Drude's, unscreened. All electrons are taken to have one mean free path λ, which isn't calculated. Correlations that make electrons heavier are left out."], "structure": {"origin_choice": 2, "cell": {"a": 5.362, "c": 7.549}, "sites": [["Th", "2a", 0.75, 0.25, 0.75], ["Rh", "8g", 0.25, 0.0008, 0.6054], ["B", "8g", 0.25, 0.0827, 0.9028]], "relaxed_in": "r²SCAN", "starting_structure": "a calculated one from the Materials Project"}, "values": {"plasma_frequency_eV": 3.72, "rms_fermi_velocity_1e5_m_per_s": 4.26, "resistivity_times_mean_free_path_1e-16_ohm_m2": 16.1, "lowest_plasma_frequency_eV": 2.72, "highest_plasma_frequency_eV": 4.13, "resistivity_times_mean_free_path_along_best_axis_1e-16_ohm_m2": 13.3, "resistivity_times_mean_free_path_along_worst_axis_1e-16_ohm_m2": 28.3}, "ground_state": {"method": "r²SCAN", "program": "dft", "energy_above_hull_meV_per_atom": 46, "magnetic_order": "none"}, "notes_on_the_results": {"notes": ["The plasma frequency is 4.13 eV in the ab plane and 2.72 along c, with a root mean square of 3.72. On their own k-mesh, these sums have 0.35 states per eV and atom at the Fermi level.", "The resistivity times λ is 13.3 × 10⁻¹⁶ Ω m² in the ab plane and 28.3 along c, with a harmonic mean of 16.1."]}, "run_times": {"this_property": ["r²SCAN single point with band energies, 16 runs (18 atoms, 216 k-points): from 12 s (bands at 48 k-points) to 47 s (bands at 812 k-points) on 16 vCPUs (AMD EPYC), summing to 8.5 min.", "BoltzTraP2, band interpolation and Boltzmann transport, 5 runs (18 atoms, 8 bands): from 4 s (48 irreducible k-points) to 17 s (1,521 irreducible k-points) on 4 vCPUs (Intel Xeon), summing to 40 s.", "BoltzTraP2, band interpolation and Boltzmann transport (18 atoms, 8 bands, 4,059 irreducible k-points): 89 s on 32 vCPUs (Intel Xeon).", "Together these used 3.1 vCPU-hours."]}}